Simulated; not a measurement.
{"formula": "Ba3EuI8", "space_group": "I4/mmm", "property": "Bader charges", "method": {"name": "r²SCAN+rVV10, with Bader's analysis of the density", "program": "our DFT code", "known_error": "In our tests on over 100 crystals, our DFT code's and VASP's mean charges of an element differed by 0.01 e in the median, and by about 0.3 e at most, in perchlorates, where our DFT code's match a calculation with all the electrons."}, "notes": ["A Bader charge is not an oxidation state: in a salt it's usually smaller, and in an alloy it also counts how the atoms share the space.", "Our own script averages the atoms' charges, and gives any maximum of the density on a bond between two like atoms of a non-metal or metalloid to those atoms.", "The values leave out spin–orbit coupling.", "The remaining notes are on the crystal's structure and ground state.", "r²SCAN can make the volume of a compound of divalent Eu 5% too small.", "r²SCAN puts europium's filled 4f states too high, so the real gap may be much wider than r²SCAN's.", "With spin–orbit coupling a gap in r²SCAN+rVV10 is usually too narrow, so it needn't be nearer the real one than the gap without.", "r²SCAN+rVV10 can choose the wrong magnetic order, or give one to a crystal that really has none."], "caution": "The crystal's structure or ground state is in some doubt; see the notes after the results.", "structure": {"cell": {"a": 8.161, "c": 16.313}, "sites": [["Ba", "2a", 0, 0, 0], ["Ba", "4d", 0, 0.5, 0.25], ["Eu", "2b", 0, 0, 0.5], ["I", "16m", 0.2449, 0.2449, 0.3774]], "relaxed_in": "r²SCAN+rVV10", "starting_structure": "a calculated one from the Alexandria database"}, "values": {"mean_charges_e": {"Ba": 1.53, "Eu": 1.53, "I": -0.76}, "mean_basin_volumes_Å3": {"Ba": 29.1, "Eu": 23.6, "I": 51.1}}, "ground_state": {"method": "r²SCAN+rVV10", "program": "our DFT code", "energy_above_hull_meV_per_atom": 48, "magnetic_order": "ferromagnetic", "kind_of_order_is_decided_in_this_method": false}, "notes_on_the_results": {"notes": ["The basins leave out 4% of the cell, where the density is under 0.001 electrons per bohr³.", "The remaining notes are on the crystal's structure and ground state.", "The magnetic order is undecided, since the lowest states are too close to rank with confidence. The spins lie 8.2 Å or more apart and hardly couple, so they would be paramagnetic at all but the lowest temperatures.", "The gap depends on the order: in r²SCAN+rVV10 and on the same k-points, another state, with opposed spins and no net moment, has a gap that is 0.10 eV wider."]}, "run_times": {"this_property": ["Our DFT code, r²SCAN+rVV10 single point with Bader charges (12 atoms, 128 k-points, spin-polarised): 76 s on 16 vCPUs (Intel Xeon)."]}}